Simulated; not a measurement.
{"formula": "CsPuTaO6", "space_group": "Imma", "property": "altermagnetism and spin splitting", "method": {"name": "r²SCAN+U (U = 1 eV on Pu)", "program": "dft", "known_error": "Its classing of a given order agreed with a second analysis for all 137 antiferromagnets in our tests, so it is as sure as the calculated order and structure."}, "notes": ["The values leave out spin–orbit coupling.", "The remaining notes are on the crystal's structure and ground state.", "The moments on plutonium are the spins alone, without the orbital moment, which opposes the spin and is usually as large or larger. The real moments on plutonium, and their order, may be quite different, or they may vanish.", "With spin–orbit coupling a gap in r²SCAN+U is usually too narrow, so it needn't be nearer the real one than the gap without.", "r²SCAN+U can choose the wrong magnetic order, or give one to a crystal that really has none."], "caution": "The crystal's structure or ground state is in some doubt; see the notes after the results.", "values": {"is_altermagnet": false, "largest_spin_moment_within_a_sphere_μB": 2.12, "best_other_order_less_best_altermagnet_meV_per_magnetic_atom": -2.5}, "structure": {"cell": {"a": 7.417, "b": 7.751, "c": 10.727}, "sites": [["Cs", "4e", 0, 0.25, 0.6184], ["Pu", "4a", 0, 0, 0], ["Ta", "4c", 0.25, 0.25, 0.25], ["O", "4e", 0, 0.25, 0.3069], ["O", "4e", 0, 0.25, 0.9254], ["O", "16j", 0.1937, 0.066, 0.1263]], "relaxed_in": "r²SCAN+U (U = 1 eV on Pu)", "starting_structure": "a calculated one from the Alexandria database"}, "ground_state": {"method": "r²SCAN+U", "program": "dft", "energy_above_hull_meV_per_atom": 74, "magnetic_order": "antiferromagnetic"}, "notes_on_the_results": {"notes": ["In the calculated order, spins are opposed in all of the Pu–Pu pairs at 3.88 Å. The real crystal's pattern can be another.", "It isn't an altermagnet, since a translation takes one spin's atoms to the other's, which makes the two spins' bands the same at every k-point. Of the orders that were searched, the best altermagnet lies 2.5 meV per Pu higher. That compares the best order of each sort on the structure and k-points of the search's rougher runs, and so leaves out what each gains by relaxing.", "The remaining notes are on the crystal's structure and ground state.", "The ground state's band edges weren't searched for again with spin–orbit coupling, so its gap with that may be too wide."]}}